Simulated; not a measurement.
{"material": "Au(111) on LaB₆(111) (calcium hexaboride structure)", "family": "metal films on borides", "design": {"metal": "Au(111)", "substrate": "LaB6(111)"}, "interface": "Au(111) on LaB₆(111) (calcium hexaboride structure)", "metal_structure": "fcc", "model": "A clean film on a clean face, at 0 K. It is strained to a common cell with at least six of its atoms to a layer, and never to a smaller one or a multiple of that, even where the two lattices match, so it usually meets the face at many different sites. The work of adhesion is the work to part them, or twice the metal's surface energy if that is less. The contact angle follows from it by the Young–Dupré equation.", "method": "r²SCAN+rVV10 with PAW at 450 eV, in the DFT code. The learned potential PET-MAD searched for the face's reconstruction and the film's placing, and DFT relaxed the lowest that it found, with the ceramic's lower half held and the film's outer layers rigid. There is no dipole correction. The metal's surface energy is for the film's own strain, by r²SCAN+rVV10, with its own PAW datasets and a smooth cutoff centred on 420 eV. The crystal was strained in the plane as the film is, and its planes' spacing was relaxed. A slab of eight such planes, with one cell in the plane and so no room to reconstruct, was relaxed, and counted from that crystal. With no strain that method gives 1.21 J/m², against 1.22 at 450 eV in the DFT code. Each material's crystal, the ceramic's surface energy and an insulator's band edges were calculated once beforehand, and aren't among this design's timed runs. The crystals and edges are from the DFT code, and a surface energy whose method isn't given above is from the DFT code.", "check_against_measurements": {"summary": "The work of adhesion was compared with published wetting, mostly read at second hand (Samsonov 1973, Passerone 2006 and 2007, and others). Nearly all is of liquid drops, whose works were divided by 0.78, the median ratio of the liquids' measured tensions to the calculated surface energies. On 18 pairs, changes were 1.21 J/m² off, against 1.36 for predicting none. All 18 were calculated to wet fully, though 13 were measured at over 90°, perhaps on oxidised faces. Each value is then twice the metal's surface energy, whatever the substrate. With one disputed pair, Cu on TiB₂, the method is no better than predicting no change. The height is unchecked. Those pairs are all on TiB₂, ZrB₂ and HfB₂, so the other borides are unchecked, as are films of Sb, Bi and compounds.", "properties": {"work of adhesion": {"bar": "missed, with an error in a change of 1.21 J/m² where at most 0.45 was allowed, and 55% of signs right where 80% were needed", "least_change_taken_as_resolved": "1.3 J/m²"}}}, "caution": "Some of these results are doubtful; see the notes after them.", "work_of_adhesion_J_per_m2": 1.55, "work_to_part_J_per_m2": 1.55, "work_to_part_before_sides_relax_J_per_m2": 1.79, "work_to_part_by_PET_MAD_J_per_m2": 0.83, "given_back_as_sides_relax_J_per_m2": {"film": 0.07, "ceramic": 0.17}, "contact_angle_degrees": 66, "metal_surface_energy_J_per_m2": 1.09, "ceramic_surface_energy_mean_of_both_faces_J_per_m2": 1.83, "first_layer_above_highest_ceramic_atom_angstrom": 2.15, "first_layer_to_nearest_ceramic_atom": {"Au–B": {"least_angstrom": 2.26, "mean_angstrom": 2.75, "film_atoms": 13, "film_atoms_near_the_least": 7, "near_means_within_angstrom": 0.35}, "Au–La": {"least_angstrom": 3.11, "mean_angstrom": 3.51, "film_atoms": 13, "film_atoms_near_the_least": 6, "near_means_within_angstrom": 0.35}}, "in_the_top_angstrom_of_a_cell_of_the_bare_face": "6 B and 1 La", "area_angstrom2": 89.4, "film_principal_strains": [-0.0283, -0.0283], "angle_as_laid_between_film_shortest_in_plane_bond_and_face_shortest_repeat_degrees": 16.1, "k_mesh": [3, 3, 1], "crystals": ["LaB₆ is indexed in Pm-3m, with a = 4.147 Å, as DFT relaxed it. It started from the Crystallography Open Database's entry 2104747, which PET-MAD relaxed first."], "structure_relaxed_by_PET_MAD": {"cell_angstrom": [[8.797, 5.079, 0.0], [-0.0, 10.158, 0.0], [0.0, 0.0, 28.799]], "elements": ["B", "B", "B", "B", "B", "B", "B", "B", "B", "La", "La", "La", "B", "B", "B", "B", "B", "B", "B", "B", "B", "B", "B", "B", "B", "B", "B", "B", "B", "B", "La", "La", "La", "B", "B", "B", "B", "B", "B", "B", "B", "B", "B", "B", "B", "B", "B", "B", "B", "B", "B", "La", "La", "La", "B", "B", "B", "B", "B", "B", "B", "B", "B", "B", "B", "B", "B", "B", "B", "B", "B", "B", "La", "La", "La", "B", "B", "B", "B", "B", "B", "B", "B", "B", "Au", "Au", "Au", "Au", "Au", "Au", "Au", "Au", "Au", "Au", "Au", "Au", "Au", "Au", "Au", "Au", "Au", "Au", "Au", "Au", "Au", "Au", "Au", "Au", "Au", "Au", "Au", "Au", "Au", "Au", "Au", "Au", "Au", "Au", "Au", "Au", "Au", "Au", "Au", "Au", "Au", "Au", "Au", "Au", "Au", "Au", "Au", "Au", "Au", "Au", "Au", "Au"], "positions_angstrom": [[3.741, 4.613, 5.5], [6.673, 9.692, 5.5], [0.809, 9.692, 5.5], [5.865, 11.091, 5.501], [0.0, 0.933, 5.501], [2.933, 6.012, 5.501], [7.989, 14.77, 5.502], [2.125, 4.612, 5.502], [5.057, 9.691, 5.502], [2.932, 1.693, 5.956], [5.864, 6.772, 5.956], [8.796, 11.85, 5.956], [4.993, 3.889, 6.272], [7.925, 8.968, 6.272], [2.061, 8.968, 6.272], [5.864, 12.537, 6.272], [8.796, 7.458, 6.272], [2.932, 7.458, 6.272], [6.736, 3.889, 6.273], [0.872, 3.889, 6.273], [3.804, 8.968, 6.273], [6.746, 13.034, 7.732], [0.881, 2.876, 7.732], [3.814, 7.955, 7.732], [5.864, 4.404, 7.731], [8.796, 9.483, 7.731], [2.932, 9.483, 7.731], [4.982, 2.877, 7.731], [7.914, 7.955, 7.731], [2.05, 7.955, 7.731], [0.002, 10.155, 8.316], [2.934, 5.076, 8.316], [5.866, 10.155, 8.316], [2.052, 2.201, 8.723], [4.984, 7.28, 8.723], [7.917, 12.358, 8.723], [2.932, 10.834, 8.723], [5.864, 5.756, 8.723], [-0.0, 5.756, 8.723], [3.812, 2.201, 8.723], [6.744, 7.28, 8.723], [0.88, 7.28, 8.723], [3.801, 11.348, 10.173], [6.749, 6.259, 10.171], [0.875, 6.263, 10.173], [2.934, 2.715, 10.171], [5.868, 7.783, 10.173], [0.002, 7.775, 10.174], [2.057, 1.188, 10.173], [4.997, 6.269, 10.173], [7.913, 11.339, 10.171], [5.874, 13.536, 10.736], [8.805, 8.455, 10.641], [2.941, 8.459, 10.755], [4.964, 10.659, 11.166], [7.935, 5.561, 11.154], [2.068, 5.604, 11.161], [2.946, 4.088, 11.153], [5.845, 9.144, 11.16], [8.816, 14.203, 11.166], [0.89, 10.645, 11.161], [3.82, 5.609, 11.167], [6.717, 10.663, 11.156], [3.826, 4.587, 12.609], [6.701, 9.661, 12.622], [0.898, 9.637, 12.623], [5.842, 11.17, 12.612], [8.808, 6.045, 12.624], [2.935, 6.108, 12.627], [7.93, 14.703, 12.61], [2.087, 4.598, 12.618], [4.97, 9.638, 12.62], [2.924, 11.905, 13.089], [5.926, 6.743, 13.088], [8.755, 11.804, 13.087], [5.033, 3.903, 13.523], [7.963, 8.932, 13.378], [2.07, 8.942, 13.592], [5.828, 12.557, 13.53], [0.006, 2.423, 13.38], [2.951, 7.47, 13.597], [6.736, 13.995, 13.527], [0.828, 3.864, 13.373], [3.788, 8.967, 13.595], [11.536, 17.857, 16.042], [13.543, 19.791, 15.696], [6.827, 16.656, 16.035], [12.899, 22.508, 15.616], [8.839, 18.617, 15.538], [6.121, 19.382, 15.922], [12.225, 15.123, 15.612], [10.857, 20.58, 15.933], [8.135, 21.334, 16.041], [5.458, 11.959, 15.707], [10.147, 23.303, 15.611], [7.474, 13.95, 15.69], [9.522, 15.881, 15.936], [12.704, 16.624, 18.362], [5.927, 13.52, 18.376], [7.952, 15.455, 18.425], [5.224, 16.256, 18.369], [9.974, 17.43, 18.423], [7.29, 18.219, 18.409], [13.357, 24.057, 18.35], [12.036, 19.39, 18.429], [9.311, 20.149, 18.407], [6.586, 20.955, 18.434], [11.337, 22.133, 18.354], [8.648, 12.763, 18.366], [10.679, 14.688, 18.346], [5.044, 10.385, 20.931], [7.074, 12.339, 20.931], [9.104, 14.292, 20.931], [6.397, 15.074, 20.931], [11.134, 16.246, 20.931], [8.427, 17.027, 20.931], [5.72, 17.808, 20.931], [13.164, 18.199, 20.931], [10.457, 18.98, 20.931], [7.75, 19.762, 20.931], [12.487, 20.934, 20.931], [9.78, 21.715, 20.931], [11.81, 23.668, 20.931], [11.585, 17.808, 23.299], [13.615, 19.762, 23.299], [6.848, 16.636, 23.299], [12.938, 22.496, 23.299], [8.878, 18.59, 23.299], [6.172, 19.371, 23.299], [12.262, 15.074, 23.299], [10.908, 20.543, 23.299], [8.202, 21.324, 23.299], [5.495, 11.948, 23.299], [10.232, 23.278, 23.299], [7.525, 13.902, 23.299], [9.555, 15.855, 23.299]]}, "structure_relaxed_by_DFT": {"cell_angstrom": [[8.797, 5.079, 0.0], [-0.0, 10.158, 0.0], [0.0, 0.0, 28.799]], "elements": ["B", "B", "B", "B", "B", "B", "B", "B", "B", "La", "La", "La", "B", "B", "B", "B", "B", "B", "B", "B", "B", "B", "B", "B", "B", "B", "B", "B", "B", "B", "La", "La", "La", "B", "B", "B", "B", "B", "B", "B", "B", "B", "B", "B", "B", "B", "B", "B", "B", "B", "B", "La", "La", "La", "B", "B", "B", "B", "B", "B", "B", "B", "B", "B", "B", "B", "B", "B", "B", "B", "B", "B", "La", "La", "La", "B", "B", "B", "B", "B", "B", "B", "B", "B", "Au", "Au", "Au", "Au", "Au", "Au", "Au", "Au", "Au", "Au", "Au", "Au", "Au", "Au", "Au", "Au", "Au", "Au", "Au", "Au", "Au", "Au", "Au", "Au", "Au", "Au", "Au", "Au", "Au", "Au", "Au", "Au", "Au", "Au", "Au", "Au", "Au", "Au", "Au", "Au", "Au", "Au", "Au", "Au", "Au", "Au", "Au", "Au", "Au", "Au", "Au", "Au"], "positions_angstrom": [[3.741, 4.613, 5.5], [6.673, 9.692, 5.5], [0.809, 9.692, 5.5], [5.865, 11.091, 5.501], [0.0, 0.933, 5.501], [2.933, 6.012, 5.501], [7.989, 14.77, 5.502], [2.125, 4.612, 5.502], [5.057, 9.691, 5.502], [2.932, 1.693, 5.956], [5.864, 6.772, 5.956], [8.796, 11.85, 5.956], [4.993, 3.889, 6.272], [7.925, 8.968, 6.272], [2.061, 8.968, 6.272], [5.864, 12.537, 6.272], [8.796, 7.458, 6.272], [2.932, 7.458, 6.272], [6.736, 3.889, 6.273], [0.872, 3.889, 6.273], [3.804, 8.968, 6.273], [6.746, 13.034, 7.732], [0.881, 2.876, 7.732], [3.814, 7.955, 7.732], [5.864, 4.404, 7.731], [8.796, 9.483, 7.731], [2.932, 9.483, 7.731], [4.982, 2.877, 7.731], [7.914, 7.955, 7.731], [2.05, 7.955, 7.731], [0.002, 10.155, 8.316], [2.934, 5.076, 8.316], [5.866, 10.155, 8.316], [2.052, 2.201, 8.723], [4.984, 7.28, 8.723], [7.917, 12.358, 8.723], [2.932, 10.834, 8.723], [5.864, 5.756, 8.723], [0.0, 5.756, 8.723], [3.812, 2.201, 8.723], [6.744, 7.28, 8.723], [0.88, 7.28, 8.723], [3.808, 11.343, 10.165], [6.756, 6.254, 10.163], [0.879, 6.26, 10.165], [2.935, 2.721, 10.163], [5.868, 7.786, 10.165], [0.001, 7.782, 10.165], [2.052, 1.186, 10.165], [4.989, 6.265, 10.165], [7.905, 11.336, 10.163], [5.866, 13.538, 10.638], [8.799, 8.459, 10.584], [2.933, 8.46, 10.652], [4.96, 10.655, 11.156], [7.935, 5.569, 11.142], [2.057, 5.603, 11.152], [2.938, 4.083, 11.143], [5.849, 9.134, 11.151], [8.818, 14.2, 11.158], [0.895, 10.65, 11.151], [3.819, 5.611, 11.157], [6.724, 10.656, 11.142], [3.82, 4.589, 12.596], [6.708, 9.655, 12.609], [0.908, 9.637, 12.609], [5.844, 11.166, 12.595], [8.81, 6.057, 12.609], [2.93, 6.12, 12.611], [7.934, 14.711, 12.597], [2.079, 4.598, 12.61], [4.964, 9.63, 12.607], [2.916, 11.926, 13.006], [5.946, 6.746, 13.002], [8.737, 11.792, 13.003], [5.037, 3.909, 13.513], [7.962, 8.933, 13.395], [2.073, 8.951, 13.612], [5.825, 12.56, 13.513], [0.01, 2.425, 13.392], [2.948, 7.47, 13.617], [6.737, 13.995, 13.516], [0.826, 3.873, 13.393], [3.788, 8.969, 13.611], [11.524, 17.862, 15.987], [13.548, 19.784, 15.666], [6.823, 16.648, 15.981], [12.904, 22.513, 15.603], [8.825, 18.608, 15.57], [6.124, 19.387, 15.888], [12.204, 15.125, 15.611], [10.846, 20.562, 15.894], [8.124, 21.322, 15.989], [5.449, 11.966, 15.664], [10.148, 23.28, 15.599], [7.467, 13.934, 15.661], [9.504, 15.883, 15.899], [12.704, 16.612, 18.257], [5.921, 13.52, 18.262], [7.937, 15.452, 18.34], [5.204, 16.259, 18.27], [9.964, 17.43, 18.341], [7.285, 18.224, 18.328], [13.35, 24.048, 18.259], [12.037, 19.385, 18.344], [9.309, 20.149, 18.334], [6.58, 20.964, 18.35], [11.323, 22.14, 18.255], [8.652, 12.775, 18.261], [10.682, 14.693, 18.256], [5.036, 10.39, 20.746], [7.066, 12.343, 20.746], [9.096, 14.296, 20.746], [6.389, 15.078, 20.746], [11.126, 16.25, 20.746], [8.419, 17.031, 20.746], [5.713, 17.812, 20.746], [13.156, 18.203, 20.746], [10.449, 18.984, 20.746], [7.743, 19.766, 20.746], [12.479, 20.938, 20.746], [9.773, 21.719, 20.746], [11.803, 23.672, 20.746], [11.577, 17.812, 23.113], [13.607, 19.766, 23.113], [6.84, 16.64, 23.113], [12.93, 22.5, 23.113], [8.87, 18.594, 23.113], [6.164, 19.375, 23.113], [12.254, 15.078, 23.113], [10.9, 20.547, 23.113], [8.194, 21.328, 23.113], [5.487, 11.952, 23.113], [10.224, 23.282, 23.113], [7.517, 13.906, 23.113], [9.547, 15.859, 23.113]]}, "notes_on_the_results": {"warnings": ["The ceramic's top, from which the height is taken, is at its highest B, and 0.23 Å above the bare face's. Of the atoms in its outer 1 Å, 6 of 18 B have risen by 0.13 to 0.23 Å. The rest have kept their heights within 0.1 Å.", "To fit the cell, the film's area is reduced by over 5%. The metal's surface energy is that strained film's. The comparison with measurements used unstrained ones, so it doesn't test this one.", "The work to part, the contact angle and any cap on the work of adhesion are the strained film's too. A thick film or a drop would shed the strain, and its values would need a less strained cell."]}, "run_times": ["search of a film's placings with PET-MAD (136 atoms): 117 s on 16 vCPUs (AMD EPYC).", "r²SCAN+rVV10 relaxation of a slab, 5 runs (52 to 136 atoms): 49 to 288 s each on 16 vCPUs (AMD EPYC).", "r²SCAN+rVV10 relaxation of a metal's crystal and slab, 2 runs (8 atoms): 21 to 27 s each on 16 vCPUs (AMD EPYC, Intel Xeon)."]}